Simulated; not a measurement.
{"formula": "SrNbSbO6", "space_group": "P-31c", "property": "Bader charges", "method": {"name": "r²SCAN, with Bader's analysis of the density", "program": "our DFT code", "known_error": "In our tests on over 100 crystals, our DFT code's and VASP's mean charges of an element differed by 0.01 e in the median, and by about 0.3 e at most, in perchlorates, where our DFT code's match a calculation with all the electrons."}, "notes": ["A Bader charge is not an oxidation state: in a salt it's usually smaller, and in an alloy it also counts how the atoms share the space.", "Our own script averages the atoms' charges, and gives any maximum of the density on a bond between two like atoms of a non-metal or metalloid to those atoms.", "The values leave out spin–orbit coupling.", "The remaining notes are on the crystal's structure and ground state.", "In a wide-gap oxide of Ti, V, Nb, Ta, Mo or W, the gap in r²SCAN is typically 0 to 15% below the measured edge of absorption, by our tests."], "values": {"mean_charges_e": {"Sr": 1.72, "Nb": 2.88, "Sb": 3.07, "O": -1.28}, "mean_basin_volumes_Å3": {"Sr": 17.9, "Nb": 9.0, "Sb": 9.0, "O": 15.8}}, "structure": {"cell": {"a": 5.332, "c": 10.628}, "sites": [["Sr", "2b", 0, 0, 0], ["Nb", "2c", "1/3", "2/3", 0.25], ["Sb", "2d", "2/3", "1/3", 0.25], ["O", "12i", 0.0014, 0.3825, 0.6467]], "relaxed_in": "r²SCAN", "starting_structure": "a calculated one from the Alexandria database"}, "ground_state": {"method": "r²SCAN", "program": "our DFT code", "energy_above_hull_meV_per_atom": 58, "magnetic_order": "none"}, "run_times": {"this_property": ["Our DFT code, r²SCAN single point with Bader charges (18 atoms, 196 k-points): 23 s on 4 vCPUs (AMD EPYC)."]}}